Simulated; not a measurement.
{"formula": "Nb5CuSn3", "space_group": "P6_3/mcm", "property": "relaxed structure and formation energy", "method": {"name": "r²SCAN", "program": "dft", "known_error": "On alloys and other crystals with few anions or none in our tests, it missed measured formation enthalpies by 0.05 eV per atom and volumes by 1.5% on average. Its competing phases and elements may have used any of our builds. Put on one zero, their energies agreed within 0.13 meV per atom in nine of ten, but about one magnetic run in fifty ended in another state."}, "notes": ["A learned potential took the relaxation's first steps, and DFT finished it. No distortion of lower symmetry was looked for, except any that an order of spins or orbitals brings, so the crystal may be unstable against one.", "The values with spin–orbit coupling rest on a further run, with no atom moved. All the others leave it out.", "The hull is built from a list of measured and predicted phases of these elements, in the same method. Most of those were relaxed by a learned potential and then loosely by DFT, which in a few left the potential's cell as it was.", "In our tests the cohesive energies of 22 transition metals missed by 0.4 eV per atom on average, and a compound carries its elements' errors in proportion.", "The states at the Fermi level are averaged over about 0.1 eV.", "A label such as Nb1 counts that element's sites, in the structure's order.", "The formation energy is relative to bcc Nb, fcc Cu and grey Sn.", "Our list of phases has no other structure of this formula, so none was compared.", "r²SCAN puts grey tin, the reference for Sn, about 0.1 eV per atom too far below white tin, the metal (against the real difference in Mehl et al., arXiv:2010.07168). So a metal's formation energy can be about 0.1 eV too high for each Sn atom, as our fit to measured intermetallics also finds, with a wide scatter. That changes its energy above the hull only where elemental Sn is a competing phase."], "structure": {"cell": {"a": 8.265, "c": 5.58}, "sites": [["Nb", "4d", "1/3", "2/3", 0], ["Nb", "6g", 0.2656, 0, 0.25], ["Cu", "2b", 0, 0, 0], ["Sn", "6g", 0.6137, 0, 0.25]], "relaxed_in": "r²SCAN", "before_relaxation": {"source": "a calculated one from the Open Quantum Materials Database", "space_group": "P6_3/mcm", "cell": {"a": 8.301, "c": 5.607}, "sites": [["Nb", "4d", "1/3", "2/3", 0], ["Nb", "6g", 0.2674, 0, 0.25], ["Cu", "2b", 0, 0, 0], ["Sn", "6g", 0.6145, 0, 0.25]]}}, "values": {"formation_energy_eV_per_atom": -0.174, "energy_above_hull_meV_per_atom": 3, "cohesive_energy_eV_per_atom": 5.27, "band_gap_eV": 0.0, "states_at_fermi_level_per_eV_per_atom": 0.5, "unenhanced_sommerfeld_coefficient_mJ_per_K2_per_mol_of_atoms": 1.18, "density_g_per_cm3": 8.9, "volume_Å3_per_atom": 18.34, "magnetic_order": "none", "formation_energy_with_spin_orbit_eV_per_atom": -0.177, "band_gap_with_spin_orbit_eV": 0.0, "states_at_fermi_level_with_spin_orbit_per_eV_per_atom": 0.48, "dimensions_of_bonding": 3, "is_polar": false, "nearest_neighbours_Å": {"Nb–Cu": 2.6, "Nb–Nb": 2.79, "Nb–Sn": 2.83}, "neighbours": {"Nb1": "8 Nb (2 at 2.79 and 6 at 3.38 Å) and 6 Sn at 2.92 Å", "Nb2": "2 Cu at 2.60 Å, 5 Sn (2 at 2.83, 1 at 2.88 and 2 at 2.96 Å) and 8 Nb (4 at 3.38 and 4 at 3.55 Å)", "Cu": "6 Nb at 2.60 Å and 2 Cu at 2.79 Å", "Sn": "9 Nb at 2.83 to 2.96 Å and 2 Sn at 3.36 Å"}, "shortest_distances_of_other_pairs_Å": {"Cu–Sn": 3.48}, "lowest_mixture_of_other_formulas": [{"formula": "Nb6Sn5", "space_group": "Immm", "share_of_atoms": 0.543, "formation_energy_eV_per_atom": -0.183, "structure_is_from": "the Materials Project"}, {"formula": "Nb3Sn", "space_group": "Pm-3n", "share_of_atoms": 0.346, "formation_energy_eV_per_atom": -0.226, "structure_is_from": "the Materials Project"}, {"formula": "Cu", "share_of_atoms": 0.111}], "energy_above_that_mixture_meV_per_atom": 3}, "notes_on_the_results": {"notes": ["The relaxed crystal is itself among the listed phases, one from OQMD.", "No lower state came from starting with parallel or opposed spins."]}, "run_times": {"relaxation_and_ground_state": ["The learned potential PET-MAD, first guess at the structure, which DFT may not use (18 atoms): 15 s on 4 vCPUs (AMD EPYC).", "r²SCAN single point, 9 runs (18 atoms): from 15 s (36 k-points, spin-polarised) to 1.7 min (324 k-points) on 4 vCPUs, summing to 5.0 min.", "r²SCAN single point, 3 runs (spin-polarised, light settings): from 18 s (18 atoms, 175 k-points) to 37 s (36 atoms, 126 k-points) on 16 vCPUs, summing to 80 s.", "r²SCAN single point (36 atoms, 100 k-points, spin-polarised, light settings): 4 s on one H100 GPU.", "r²SCAN relaxation (18 atoms, 175 k-points, 4 steps): 20 s on 4 vCPUs (AMD EPYC 9R45).", "r²SCAN single point with band energies (18 atoms, 175 k-points, bands at 78 k-points): 53 s on 4 vCPUs (Intel Xeon 6975P-C).", "r²SCAN single point with density of states (18 atoms, 96 k-points, 768-point k-mesh for the density of states): 22 s on 4 vCPUs (Intel Xeon 6975P-C).", "r²SCAN+SOC single point with density of states (18 atoms, 96 k-points, 768-point k-mesh for the density of states): 89 s on 16 vCPUs (AMD EPYC).", "Together these used 72 vCPU-minutes and 4 s of an H100."]}}